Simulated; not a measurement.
{"material": "amorphous Si at 2.262 g/cm³", "nominal_atomic_percent": {"Si": 100.0}, "how_its_cells_were_made": "Learned potentials (NEPs) cooled 6 melts of about 100 atoms (starting temperature 1800 to 2300 K) at 1.6 to 130 K/ps, at the stated density. Of several coolings of each, the amorphous one of lowest energy was annealed by the learned potential PET-MAD. The amorphous ones were 6 from NEP89. VASP, in r²SCAN+rVV10 without spin, then relaxed each glass's atoms at 0 K. Springs hindered gas molecules from forming while it was hot. The density is an input. So fast a quench leaves far more dangling bonds than a real film has, and the composition may really crystallise or unmix.", "cell": "Number 6 of 6. One cell's values scatter about the glass's.", "atoms_in_the_cell": {"Si": 100}, "structure": {"method": "A learned potential's quench, last relaxed in r²SCAN+rVV10 by our DFT code.", "cubic_cell_side_angstrom": 12.728, "positions_angstrom": {"Si": [[7.6, 5.64, 0.92], [8.0, 12.34, 0.52], [12.17, 7.51, 3.77], [10.2, 4.29, 10.0], [1.68, 1.16, 0.31], [0.34, 5.05, 6.96], [7.41, 6.49, 8.2], [4.14, 11.19, 12.65], [4.66, 2.95, 3.29], [4.81, 4.29, 10.06], [10.63, 7.27, 2.04], [11.76, 5.64, 0.84], [10.34, 2.13, 11.28], [9.01, 5.75, 6.66], [2.62, 1.75, 6.03], [0.22, 10.95, 11.69], [10.27, 9.37, 1.0], [0.6, 0.71, 6.39], [1.3, 6.21, 1.2], [6.79, 9.68, 2.74], [8.87, 1.8, 0.41], [9.49, 11.64, 4.48], [2.22, 3.64, 7.35], [10.75, 4.41, 7.59], [9.99, 2.51, 6.37], [2.46, 2.19, 3.76], [11.92, 11.97, 9.81], [12.31, 7.41, 10.06], [3.32, 11.2, 3.21], [5.24, 6.59, 7.21], [2.22, 12.13, 11.69], [11.75, 3.49, 1.76], [3.25, 7.8, 7.93], [8.06, 5.04, 4.69], [0.51, 11.48, 5.15], [6.33, 11.37, 9.57], [11.86, 1.94, 5.13], [9.0, 0.87, 7.78], [9.25, 9.21, 11.54], [4.37, 4.55, 7.79], [2.61, 11.91, 9.38], [10.36, 8.71, 9.48], [6.05, 0.0, 5.26], [7.97, 11.96, 6.33], [5.31, 2.26, 1.14], [0.43, 5.56, 4.65], [2.48, 4.87, 12.4], [0.19, 8.68, 7.26], [5.72, 12.64, 1.08], [10.88, 0.54, 3.53], [1.66, 2.6, 9.37], [8.64, 6.42, 2.89], [8.16, 5.49, 10.14], [4.43, 5.93, 11.76], [7.47, 8.02, 4.21], [1.05, 6.79, 8.34], [3.76, 2.23, 10.32], [9.82, 0.2, 9.95], [6.84, 10.26, 7.55], [5.65, 7.99, 11.72], [6.28, 2.23, 4.84], [1.13, 8.9, 11.05], [12.46, 2.39, 12.48], [4.64, 0.3, 9.02], [6.93, 3.57, 10.52], [6.0, 6.32, 4.94], [8.37, 8.62, 8.14], [2.81, 11.05, 5.51], [1.94, 0.29, 2.47], [11.53, 10.32, 8.23], [9.08, 7.98, 6.02], [7.18, 3.36, 0.15], [7.28, 2.2, 8.61], [9.83, 2.31, 2.46], [3.39, 2.67, 12.62], [1.42, 8.55, 0.64], [5.36, 6.05, 1.28], [4.59, 5.28, 3.33], [4.15, 0.06, 6.64], [5.99, 3.07, 7.02], [0.77, 0.52, 8.71], [2.38, 6.01, 3.28], [11.78, 5.49, 11.21], [7.86, 7.17, 11.77], [8.8, 10.77, 2.23], [5.59, 11.65, 3.22], [8.25, 11.44, 11.06], [0.38, 3.39, 3.69], [11.18, 10.71, 5.88], [5.37, 8.38, 1.32], [2.92, 9.53, 9.58], [8.54, 2.81, 4.45], [12.68, 11.91, 2.89], [11.27, 8.45, 5.63], [3.37, 9.56, 1.49], [4.9, 9.96, 10.77], [1.75, 8.04, 4.06], [12.45, 10.23, 1.15], [0.79, 3.98, 11.06], [2.25, 8.93, 6.16]]}}, "density": {"method": "It's an input.", "g_per_cm3": 2.26}, "pressure": {"method": "The static pressure at that density, in r²SCAN+rVV10 by our DFT code.", "known_error": "It was within 1.5 GPa of VASP's in 19 films. It depends on the quench, and isn't a prediction of a deposited film's stress.", "gpa": -0.1}, "thermal_conductivity": {"method": "Calculated by the harmonic theory of Allen and Feldman, in r²SCAN+rVV10 without spin, by our plane-wave PAW DFT code. That relaxed the cell's atoms again at its volume, to 0.003 eV/Å, and found its force constants by perturbation theory, at 500 eV and the k-point (¼, ¼, ¼). They were interpolated to 4×4×4 wavevectors. The long-ranged forces of the Born charges are left out in this cell, where the filled and empty levels at that k-point, which may be a defect's, lie within 0.5 eV, and the levels there are smeared by 0.05 eV. A mode's diffusivity sums its couplings to the others by the heat flux, and we gave that sum's delta function a Gaussian's standard deviation of 1.1 meV, which is four spacings of the lower half of the modes. The modes have Bose–Einstein statistics, and the structure is frozen at every temperature. Anharmonicity, the long free paths of sound waves, any electrons' heat and a film's interfaces are left out.", "known_error": "It failed its check, and can read far too low. For 17 films of silicon nitride, silicon and carbon at room temperature, it gave a median 0.7 of the measured value, and 0.4 to 1.0 for eight in ten. It told them apart no better than one constant does. Hydrogenated silicon came out at a third of the measured value, and a bulk diamond-like carbon at under a tenth. Three carbon films read 0.8 to 1.5 at room temperature, and 0.4 to 0.9 at 100 K.", "cautions": ["Some of these results are doubtful; see the notes after them."], "at_300_k_w_per_m_k": 0.852, "along_x_y_and_z_at_300_k_w_per_m_k": [0.838, 0.792, 0.927], "by_temperature_w_per_m_k": {"100 K": 0.505, "150 K": 0.672, "200 K": 0.764, "250 K": 0.819, "300 K": 0.852, "400 K": 0.889, "500 K": 0.907, "600 K": 0.917}, "notes_on_the_results": {"cautions": ["In this cell, halving or doubling the Gaussian changes the value at 300 K by 16%.", "In this cell, halving or doubling the Gaussian changes the value at 100 K by 21%."]}}, "run_times": ["r²SCAN+rVV10 relaxation, perturbation theory and Allen–Feldman sums in our DFT code (100 atoms): 1,411 s on 16 vCPUs (AMD EPYC)."]}